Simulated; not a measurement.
{"formula": "Al2(HPO3)3", "space_group": "P6_3/m", "property": "relaxed structure and formation energy", "method": {"name": "r²SCAN", "program": "dft", "known_error": "On oxides and halides in our tests, it missed measured formation enthalpies by 0.07 eV per atom and volumes by 1% on average. Its competing phases and elements may have used one too. Put on one zero, their energies agreed within 0.13 meV per atom in nine of ten, but about one magnetic run in fifty ended in another state."}, "notes": ["The hull is built from a list of measured and predicted phases of these elements, in the same method. Most of those were relaxed by a learned potential and then loosely by DFT, which in a few left the potential's cell as it was.", "A label such as O1 counts that element's sites, in the structure's order.", "The formation energy is relative to fcc Al, H₂ molecules, black P (measured enthalpies usually start from red P or else from white P, which lies higher) and O₂ molecules.", "Our list of phases has no other structure of this formula, so none was compared.", "The gap in r²SCAN is typically 20 to 30% too narrow, by our tests."], "structure": {"cell": {"a": 7.878, "c": 7.105}, "sites": [["Al", "4f", "1/3", "2/3", 0.0555], ["H", "6h", 0.0152, 0.1764, 0.25], ["P", "6h", 0.3612, 0.0495, 0.25], ["O", "6h", 0.1367, 0.5175, 0.25], ["O", "12i", 0.1654, 0.7217, 0.571]], "relaxed_in": "r²SCAN", "before_relaxation": {"source": "a measured one from the Crystallography Open Database", "space_group": "P6_3/m", "cell": {"a": 7.876, "c": 7.124}, "sites": [["Al", "4f", "1/3", "2/3", 0.0529], ["H", "6h", 0.004, 0.218, 0.25], ["P", "6h", 0.3598, 0.0488, 0.25], ["O", "6h", 0.1343, 0.516, 0.25], ["O", "12i", 0.1652, 0.7235, 0.5713]]}}, "values": {"formation_energy_eV_per_atom": -2.233, "energy_above_hull_meV_per_atom": 0, "cohesive_energy_eV_per_atom": 5.17, "band_gap_eV": 7.27, "gap_is_direct": false, "least_direct_gap_eV": 7.29, "density_g_per_cm3": 2.56, "volume_Å3_per_atom": 11.23, "magnetic_order": "none", "dimensions_of_bonding": 3, "is_polar": false, "nearest_neighbours_Å": {"H–P": 1.39, "P–O": 1.51, "Al–O": 1.82}, "neighbours": {"Al": "6 O (3 at 1.82 and 3 at 1.97 Å) [AlO₆ octahedron, angles 76 to 98°]", "H": "1 P at 1.39 Å", "P": "1 H at 1.39 Å and 3 O (2 at 1.51 and 1 at 1.55 Å)", "O1": "1 P at 1.55 Å and 2 Al at 1.97 Å", "O2": "1 P at 1.51 Å and 1 Al at 1.82 Å (P–O–Al 145°)"}, "shortest_distances_of_other_pairs_Å": {"Al–Al": 2.76}, "lowest_mixture_of_other_formulas": [{"formula": "AlPO4", "space_group": "P3_221", "share_of_atoms": 0.64, "formation_energy_eV_per_atom": -2.86, "structure_is_from": "the Materials Project"}, {"formula": "PH3", "space_group": "Pnma", "share_of_atoms": 0.176, "formation_energy_eV_per_atom": -0.032, "structure_is_from": "our own calculations"}, {"formula": "Al(HPO4)(H2PO4)·H2O", "space_group": "P2_1/c", "share_of_atoms": 0.125, "formation_energy_eV_per_atom": -1.968, "structure_is_from": "the Materials Project"}, {"formula": "AlH2P3O10", "space_group": "P2_1/c", "share_of_atoms": 0.059, "formation_energy_eV_per_atom": -2.289, "structure_is_from": "the Materials Project"}], "energy_above_that_mixture_meV_per_atom": -17}, "measured": ["Measured at 291 K: a = 7.876 Å and c = 7.124 Å (Li et al., Chemistry of Materials, 2006; COD 4001499). The relaxed volume is 0.2% smaller. In the measured cell, the relaxed fractional coordinates put every atom but H within 0.02 Å of its measured place, and every H within 0.38 Å. A measured place of H is often rough, above all where it was found with X-rays, which hardly see H and put it too near the atom that it is bonded to.", "Measured: volume 11.26 Å³/atom (291 K, diffraction).", "Measured: volume 11.14 Å³/atom (293 K, diffraction)."], "notes_on_the_results": {"notes": ["DFT reaches this structure both by itself and after a learned potential has taken the relaxation's first steps. No distortion of lower symmetry was looked for, except any that an order of spins or orbitals brings, so the crystal may be unstable against one.", "Through its 6 O, Al shares a face with 1 Al, and corners with 6 P. Through its 1 H and 3 O, P shares corners with 4 Al.", "The relaxed crystal is itself among the listed phases, one from the Materials Project, and the Materials Project or the COD lists a sample in its space group.", "No moments survive from a start with parallel spins.", "The band gap is indirect, from M to Γ. The least direct gap lies at Γ."]}, "run_times": {"relaxation_and_ground_state": ["The learned potential PET-MAD, first guess at the structure, which DFT may not use (34 atoms): 16 s on 4 vCPUs (AMD EPYC).", "r²SCAN single point, 2 runs (34 atoms, 36 k-points, spin-polarised): 18 to 20 s each on 4 vCPUs (AMD EPYC).", "r²SCAN single point (34 atoms, 150 k-points): 5 s on 16 vCPUs (AMD EPYC).", "r²SCAN relaxation, 2 runs (34 atoms): 8 s (3×3×3 k-mesh, 9 steps) and 12 s (36 k-points, 7 steps) on 16 vCPUs (AMD EPYC).", "r²SCAN single point with band energies, 2 runs (34 atoms, 36 k-points): 7 s (bands at 24 k-points) and 9 s (bands at 41 k-points) on 16 vCPUs (AMD EPYC).", "Together these used 15 vCPU-minutes."]}}